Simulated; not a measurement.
{"formula": "Pd9Cu3B5", "space_group": "P-62m", "property": "optical response and colour of a metal", "method": {"name": "r²SCAN", "program": "dft", "known_error": "In our tests on 21 metals, its reflectance near 633 nm missed the measured one by 4 percentage points in the median, but by 19 to 28 in copper, TiN and AuAl₂, and in an earlier test by 38 in VN."}, "notes": ["The spectrum is that of independent particles, without local fields or spin–orbit coupling. The free electrons' damping isn't calculated, but taken as 0.1 eV. The transitions between bands are smeared by 0.1 eV, and their lifetimes, which would smooth peaks and dips, are left out.", "A reflectance is a flat surface's at normal incidence, and the colour is that of its mirror reflection in daylight. They and ε are means over polarisations. The film is free-standing and has that mean ε, and the sunlight is AM1.5G. The sphere is far smaller than the wavelength, and a value for a range is a mean over photon energy.", "The lowest plasmon is taken as the first energy at which ε₁ rises through zero with an ε₂ under 2, or under 5 if that zero is sharp. The strongest peak of energy loss can lie far higher. Over 8 eV ε₁ often grazes zero, so the plasmon can be many eV wide, and another zero could have counted. Its energy hasn't been tested against measurement."], "values": {"unscreened_plasma_energy_of_free_electrons_eV": 3.3, "least_unscreened_plasma_energy_over_polarisations_eV": 2.51, "polarisation_of_plasmon_and_onset": "along c", "lowest_plasmon_eV": 19.52, "interband_onset_eV": null, "reflectance_percent": {"450 nm": 49, "550 nm": 57, "633 nm": 58, "650 nm": 58}, "permittivity_at_633_nm": {"ε1": -3.1, "ε2": 23}, "interband_ε2": {"0.5 eV": 47, "0.75 eV": 48, "1 eV": 44, "1.25 eV": 49, "1.5 eV": 27, "2 eV": 22, "3 eV": 13, "5 eV": 7.0}, "plasmonic_quality_−ε1/ε2_at_633_nm": 0.14, "colour_CIELAB": {"L*": 80, "a*": 0, "b*": 7, "C*": 7}, "sunlight_absorbed_by_an_opaque_piece_percent": 40, "daylight_through_a_10_nm_film_percent": 24, "width_of_hyperbolic_range_eV": 0.0, "absorption_of_a_small_sphere_in_water_um2_per_um3": {"400 to 700 nm": 17, "700 to 1350 nm": 4.2}, "mean_interband_ε2_from_800_to_2500_nm": 44}, "structure": {"cell": {"a": 8.972, "c": 2.923}, "sites": [["Pd", "3f", 0.1767, 0, 0], ["Pd", "6k", 0.1949, 0.7338, 0.5], ["Cu", "3f", 0.4568, 0, 0], ["B", "2c", "1/3", "2/3", 0], ["B", "3g", 0.8137, 0, 0.5]], "relaxed_in": "r²SCAN", "starting_structure": "a guess, made by putting other elements into another crystal's structure, and relaxing or resizing it with learned potentials"}, "ground_state": {"method": "r²SCAN", "program": "dft", "energy_above_hull_meV_per_atom": 98, "magnetic_order": "none"}, "notes_on_the_results": {"notes": ["The free electrons' plasma energy is 3.30 eV (2.5 across c and 4.5 along c). The plasmon is given for light polarised along c, where the crystal conducts best. That polarisation's ε₁ first rises through zero at 0.84 eV, but with an ε₂ of 39 that is too damped to count as a plasmon. The lowest zero that is sharp, or has little loss, is the plasmon at 19.52 eV.", "Up to 8 eV, the mean ε₂ of the transitions between bands has local peaks of 51 at 0.6 eV and 51 at 1.2 eV. For light polarised along c, the ε₂ of the transitions between bands is already over 1 at 0.3 eV, the lowest energy that is looked at, so no onset is given. A clear window, in which it stays under 1 just above the plasmon, is looked for only where the plasmon lies under 5 eV.", "The absorption of a small sphere of it in water has no strong, clear peak between 0.5 and 5 eV, but rises to 62 μm² per μm³ by 5 eV. The sphere's plasmon needs ε₁ near −3.5 and a small ε₂.", "From 0.31 eV to 0.84 eV, ε₁ is negative for one polarisation and positive for another, and that is the widest of several such stretches. But to count as hyperbolic it has to be larger in size than ε₂ in both, and no such range is 0.05 eV wide. Within that stretch it comes nearest at 0.45 eV, where ε is 32 + 51i across c and −48 + 60i along c."]}, "run_times": {"this_property": ["r²SCAN single point with independent-particle optics (17 atoms, 375 k-points, 231 bands, k·p interpolation between the k-points): 4.8 min on 4 vCPUs (Intel Xeon)."]}}